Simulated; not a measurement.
{"formula": "Sc4Ru2PdGa", "space_group": "R-3m", "property": "Bader charges", "method": {"name": "r²SCAN, with Bader's analysis of the density", "program": "our DFT code", "known_error": "In our tests on over 100 crystals, our DFT code's and VASP's mean charges of an element differed by 0.01 e in the median, and by about 0.3 e at most, in perchlorates, where our DFT code's match a calculation with all the electrons."}, "notes": ["A Bader charge is not an oxidation state: in a salt it's usually smaller, and in an alloy it also counts how the atoms share the space.", "Our own script averages the atoms' charges, and gives any maximum of the density on a bond between two like atoms of a non-metal or metalloid to those atoms.", "Electrons between the atoms, as in an electride, count as an atom's unless the density has a maximum there."], "structure": {"cell": {"a": 4.584, "c": 22.604}, "sites": [["Sc", "6c", 0, 0, 0.1233], ["Sc", "6c", 0, 0, 0.374], ["Ru", "6c", 0, 0, 0.2487], ["Pd", "3a", 0, 0, 0], ["Ga", "3b", 0, 0, 0.5]], "relaxed_in": "r²SCAN", "starting_structure": "a calculated one from the Alexandria database"}, "values": {"mean_charges_e": {"Sc": 1.52, "Ru": -1.76, "Pd": -1.53, "Ga": -1.03}, "mean_basin_volumes_Å3": {"Sc": 10.5, "Ru": 25.4, "Pd": 23.1, "Ga": 21.1}}, "ground_state": {"method": "r²SCAN", "program": "our DFT code", "energy_above_hull_meV_per_atom": 58, "magnetic_order": "none"}, "run_times": {"this_property": ["Our DFT code, r²SCAN single point with Bader charges (8 atoms, 864 k-points): 23 s on 4 vCPUs (AMD EPYC)."]}}